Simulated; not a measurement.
{"formula": "Ca2LuSbO6", "space_group": "R-3", "property": "elastic stiffness", "method": {"name": "r²SCAN, from the stresses under strains of about 1% with the atoms relaxed, at 0 K", "program": "dft", "known_error": "In our tests of r²SCAN on semiconductors and insulators without moments, the bulk modulus was typically 6% from the measured one (167 crystals), and the shear modulus 4%, mostly too high (57)."}, "notes": ["The constants are the independent ones, in Voigt's notation, with x along a and y in the plane of a and b.", "The first three moduli are a polycrystal's, as Hill's means of Reuss's and Voigt's bounds, and they give the sound speeds and the Debye temperature. The hydrostatic bulk modulus is a single crystal's, in the limit of zero pressure. The minimum conductivity is Cahill's estimate of what vibrations alone would carry in the same solid fully disordered, at high temperature, and isn't the crystal's.", "An elastically stable crystal can still have unstable vibrations.", "The values leave out spin–orbit coupling.", "The remaining notes are on the crystal's structure and ground state.", "The gap in r²SCAN is typically 20 to 30% too narrow, by our tests.", "With spin–orbit coupling a gap in r²SCAN is usually too narrow, so it needn't be nearer the real one than the gap without."], "structure": {"cell": {"a": 5.711, "c": 13.85}, "sites": [["Ca", "6c", 0, 0, 0.2668], ["Lu", "3a", 0, 0, 0], ["Sb", "3b", 0, 0, 0.5], ["O", "18f", 0.0273, 0.4177, 0.2506]], "relaxed_in": "r²SCAN", "starting_structure": "a calculated one, made by putting other elements into a structure from the Materials Project or the Crystallography Open Database and relaxing it with the learned potential PET-OMat"}, "values": {"bulk_modulus_GPa": 149, "shear_modulus_GPa": 81.0, "young_modulus_GPa": 206, "poisson_ratio": 0.27, "elastically_stable": true, "elastic_constants_GPa": {"C11": 288, "C12": 115, "C13": 81.5, "C33": 224, "C44": 76.7, "C14": -14.8, "C15": -8.2}, "density_g_per_cm3": 6.02, "hydrostatic_bulk_modulus_GPa": 147, "bulk_modulus_bounds_GPa": [147, 151], "shear_modulus_bounds_GPa": [79.2, 82.8], "universal_anisotropy_index": 0.25, "bulk_over_shear_modulus": 1.84, "young_moduli_along_x_y_z_GPa": [223, 223, 191], "linear_compressibilities_along_x_y_z_per_TPa": [1.85, 1.85, 3.11], "longitudinal_sound_speed_km_per_s": 6.53, "transverse_sound_speed_km_per_s": 3.67, "mean_sound_speed_km_per_s": 4.08, "debye_temperature_K": 516, "minimum_lattice_thermal_conductivity_W_per_m_K": 1.4}, "ground_state": {"method": "r²SCAN", "program": "dft", "energy_above_hull_meV_per_atom": 27, "magnetic_order": "none"}, "notes_on_the_results": {"notes": ["The remaining notes are on the crystal's structure and ground state.", "The crystal lies 27 meV per atom above another structure of this formula, one from our own calculations in space group P2_1/c."]}, "run_times": {"this_property": ["r²SCAN relaxation in a fixed cell for the elastic constants, 4 runs (10 atoms, 5×5×5 k-mesh, 4 steps): 10 to 14 s each on 16 vCPUs (Intel Xeon), summing to 47 s.", "r²SCAN relaxation in a fixed cell for the elastic constants (10 atoms, 5×5×5 k-mesh, 2 steps): 15 s on 4 vCPUs (Intel Xeon).", "Together these used 14 vCPU-minutes."]}}